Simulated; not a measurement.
{"formula": "Se2S", "space_group": "P2_1", "property": "barrier to an ion's migration", "of": {"ion": "S", "charge": -2, "mechanism": "vacancy", "path": "the easiest"}, "method": {"name": "r²SCAN+rVV10 in a supercell, on paths from nudged elastic bands in the learned potential PET-OMat", "program": "The DFT code, with UPET 0.3.1 and ASE 3.30 for the paths", "known_error": "For doubly charged ions in crystals without moments we have compared only four barriers with measurements, which plain r²SCAN missed by 0.1 to 0.3 eV, three of them too low."}, "notes": ["Within one search, any second potential only recalculates the energies, with no atom moved, and its figures aren't given here.", "The remaining notes are on the crystal's structure and ground state.", "The gap in r²SCAN+rVV10 is typically 20 to 30% too narrow, by our tests."], "caution": "The crystal's structure or ground state is in some doubt; see the notes after the results.", "values": {"barrier_eV": null}, "structure": {"cell": {"a": 4.089, "b": 8.247, "c": 4.764, "beta": 89.32}, "sites": [["Se", "2a", -0.0172, 0, 0.4269], ["Se", "2a", 0.3748, 0.6044, 0.2187], ["S", "2a", -0.0367, 0.197, 0.1092]], "relaxed_in": "r²SCAN+rVV10", "starting_structure": "a calculated one from the Alexandria database"}, "ground_state": {"method": "r²SCAN+rVV10", "program": "dft", "energy_above_hull_meV_per_atom": 41, "magnetic_order": "none"}, "notes_on_the_results": {"notes": ["No barrier is given, since with the charge of S as a simple ion, the vacancy's supercell has an empty level that is no higher than the top of the crystal's valence band, so the vacancy wouldn't keep that charge in r²SCAN+rVV10.", "The search ran in the learned potential PET-OMat, in a supercell of 48 atoms that repeats every 11.6 Å, with the crystal's lattice held. The vacancy is made by removing S²⁻, against a uniform background charge. S has covalent bonds here, so a real vacancy may take a lower charge.", "Energies are counted from the vacancy's lowest form, and the potential's values, in the same supercell, are in brackets. Those values and all of the potential's other figures below come from structures that the potential relaxed and DFT didn't. The hop calculated in r²SCAN+rVV10 is one of 4.26 Å, with its saddle at 0.99 eV (1.35).", "The potential's own energies, on structures that it relaxed and DFT didn't, give 1.35 eV in this supercell. Taken as they stand, DFT's give a path along b at 0.99 eV. That figure fails a check, so it may be far off, and doesn't count as a value.", "The remaining notes are on the crystal's structure and ground state.", "Another structure of this formula, one built by analogy with a form of TeSe₂, in space group C2, lies 6 meV per atom below the crystal."]}, "run_times": {"this_property": ["The learned potential PET-MAD, relaxations and nudged elastic bands for a vacancy's hops, then single points of the smaller cell in PET-OMat (47 atoms, at least 4 paths, minima and saddles relaxed again with 287 atoms): 2.9 h on 16 vCPUs (Intel Xeon).", "The learned potential PET-OMat, relaxations and nudged elastic bands for a vacancy's hops, then single points of the smaller cell in PET-MAD (47 atoms, at least 6 paths, minima and saddles relaxed again with 287 atoms): 2.0 h on 16 vCPUs (AMD EPYC).", "The learned potential PET-OMat, finite-difference Hessian to precondition DFT's steps, 2 runs (47 atoms): 30 to 33 s each on 4 vCPUs (Intel Xeon).", "r²SCAN+rVV10 single point, 8 runs (47 atoms, 1 k-point, charged cell): 24 to 40 s each on 4 vCPUs (Intel Xeon), summing to 4.1 min.", "Together these used 79 vCPU-hours."]}}